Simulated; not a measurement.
{"formula": "Na5B2P3O13", "space_group": "P2_1", "property": "effective masses", "method": {"name": "r²SCAN without spin–orbit coupling or phonons, as the bare bands' conductivity masses, averaged over each edge's carriers at 300 K", "program": "The DFT code and BoltzTraP2 26.3.1", "known_error": "We have no test on bands as narrow as its holes', whose masses depend strongly on the functional, and whose real carriers often hop as small polarons, while in our tests the electrons' masses of 12 semiconductors were 8% off HSE06's."}, "notes": ["A carrier's mass is the harmonic mean over directions.", "The distance to the next band is the least at one k-point, among the states within 0.1 eV of the edge.", "A density-of-states mass gives the effective density of states at 300 K, and can lie under the conductivity mass where a band isn't parabolic.", "Values are capped at 50 mₑ. A heavier mass is only rough, and the interpolation's noise can make it far too light.", "Coordinates of k are in the reciprocal axes of the conventional cell.", "The remaining notes are on the crystal's structure and ground state.", "The gap in r²SCAN is typically 20 to 30% too narrow, by our tests."], "values": {"electron_mass_mₑ": 0.55, "electron_masses_by_direction_mₑ": {"normal to the ab plane": 0.52, "along b": 0.54, "along a": 0.58}, "electron_density_of_states_mass_mₑ": 0.54, "effective_density_of_conduction_states_at_300_K_per_cm3": 1e+19, "conduction_bottom_at": "Γ", "distance_to_the_next_conduction_band_eV": 1.08, "hole_mass_mₑ": 25, "hole_masses_by_direction_mₑ": {"along b": 19, "at 4° from c": 20, "at 4° from the normal to the bc plane": "over 50"}, "hole_density_of_states_mass_mₑ": 13, "effective_density_of_valence_states_at_300_K_per_cm3": 1.2e+21, "valence_top_at": "zone-boundary point k = (0.5, 0, 0)", "distance_to_the_next_valence_band_eV": 0.0}, "structure": {"cell": {"a": 6.696, "b": 11.555, "c": 7.643, "beta": 114.98}, "sites": [["Na", "2a", 0.0233, -0.0014, 0.4842], ["Na", "2a", 0.1183, 0.7674, 0.2779], ["Na", "2a", 0.1454, 0.2786, 0.2669], ["Na", "2a", 0.4028, 0.404, 0.9568], ["Na", "2a", 0.4488, 0.5, 0.4899], ["B", "2a", 0.2874, 0.6829, 0.0003], ["B", "2a", 0.3685, 0.1321, 0.0068], ["P", "2a", 0.0015, 0.0175, 0.9911], ["P", "2a", 0.3434, 0.7483, 0.6926], ["P", "2a", 0.3415, 0.2297, 0.6764], ["O", "2a", 0.0174, 0.4433, 0.8545], ["O", "2a", 0.0747, 0.6467, 0.9933], ["O", "2a", 0.1234, 0.4747, 0.2121], ["O", "2a", 0.2338, 0.7684, 0.8384], ["O", "2a", 0.2359, 0.1914, 0.8188], ["O", "2a", 0.2419, 0.647, 0.5611], ["O", "2a", 0.2535, 0.0343, 0.0403], ["O", "2a", 0.2489, 0.3473, 0.5962], ["O", "2a", 0.3065, 0.1386, 0.5263], ["O", "2a", 0.3359, 0.8605, 0.5895], ["O", "2a", 0.4063, 0.7495, 0.1849], ["O", "2a", 0.4079, 0.2235, 0.1604], ["O", "2a", 0.4257, 0.5932, 0.9876]], "relaxed_in": "r²SCAN", "starting_structure": "a measured one from the Crystallography Open Database"}, "ground_state": {"method": "r²SCAN", "program": "dft", "energy_above_hull_meV_per_atom": 0, "magnetic_order": "none"}, "notes_on_the_results": {"notes": ["Holes, whose edge lies at the zone-boundary point k = (0.5, 0, 0): 19.3 mₑ along b, 19.5 at 4° from c and 59 at 4° from the normal to the bc plane, with a harmonic mean of 25.0. Their density-of-states mass, with all bands and valleys, is 13.1 mₑ. At the edge's own wavevector, the next band lies 0.06 eV lower. Among the states within 0.1 eV of the edge, that vertical distance falls to zero."]}, "run_times": {"this_property": ["r²SCAN single point with band energies, 5 runs (46 atoms, 18 k-points): from 32 s (bands at 39 k-points) to 3.9 min (bands at 320 k-points) on 16 vCPUs (AMD EPYC), summing to 11 min.", "BoltzTraP2, band interpolation and Boltzmann transport (46 atoms, 12 bands, 337 irreducible k-points): 8 s on 4 vCPUs (AMD EPYC).", "Together these used 2.9 vCPU-hours."]}}